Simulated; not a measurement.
{"formula": "CoNiCuGe", "space_group": "F-43m", "property": "magnetocrystalline anisotropy and orbital moments", "method": {"name": "r²SCAN with spin–orbit coupling, in the projected form, by second variation, summed by tetrahedra", "program": "dft", "known_error": "On 20 ferromagnetic metals in our tests, given their measured structures and orders, it had the measured easy direction for 16 and the anisotropy constant within a factor of two for 10, but another order can reverse its sign. r²SCAN has no unique form for spins that can tilt. On 60 random magnets with small cells, in the DFT code but with smearing, older PAW data and coarser k-meshes, the spin–orbit part in its multicollinear form, which we trust less, differed from the projected form's by a median of 21%, and had the other sign for 6. In the projected form, second variation came within 10% of self-consistent runs for 56 of the 58 of those that had both."}, "notes": ["The anisotropy is for 0 K, and includes the dipolar energy. We haven't tested the orbital moments against measurements.", "The remaining notes are on the crystal's structure and ground state.", "r²SCAN puts the magnetic metals Cr, Fe and Co too low in energy beside many of their compounds, so one that has been made can seem unstable, most of all where that element is among its competing phases.", "r²SCAN can give a metal moments that are too large, or that the real one lacks, and can choose the wrong order."], "values": {"anisotropy_constant_MJ_per_m3": 0.19, "anisotropy_energy_meV_per_magnetic_atom": 0.055, "easy_axis": "c", "direction_is_clear_of_the_k_point_error": true, "orbital_moments_μB": {"spins along c": {"Co": 0.052, "Ni": 0.003}, "spins along a": {"Co": 0.056, "Ni": -0.002}}}, "structure": {"cell": {"a": 5.679}, "sites": [["Co", "4a", 0, 0, 0], ["Ni", "4b", 0.5, 0.5, 0.5], ["Cu", "4c", 0.25, 0.25, 0.25], ["Ge", "4d", 0.75, 0.75, 0.75]], "relaxed_in": "r²SCAN", "starting_structure": "a calculated one from the Open Quantum Materials Database"}, "ground_state": {"method": "r²SCAN", "program": "dft", "energy_above_hull_meV_per_atom": 50, "magnetic_order": "antiferromagnetic"}, "notes_on_the_results": {"notes": ["In the calculated order, spins are opposed in 2/3 of the Co–Co pairs at 4.02 Å and in none at 5.68 Å. The real crystal's pattern can be another.", "Spin–orbit coupling is added to the collinear state by second variation. In r²SCAN the spin moments within atomic spheres are Co ±1.42, Ni ±0.03 μB.", "The easy axis is c. Spins at right angles to it, along a, cost 0.055 meV per magnetic atom more, so K = 0.191 MJ/m³, to within about 0.012 from the k-points and how they are summed. The order has less symmetry than the crystal, and this is for the domain whose spins are reversed by the shortest step along [011] and kept by that along [110].", "In meV per magnetic atom, the energy along a less that along c is made of +0.060 from spin–orbit coupling in second variation with smearing, +0.002 from removing the smearing and −0.007 from the dipolar fields between the atoms (without a sample's shape). Half the change in each element's spin–orbit energy is Co +0.023, Ni +0.027, Cu −0.010, Ge +0.020. That splits what two elements cause together equally between them, and would add up to the first part if second order were exact.", "Orbital moments are means over a site's atoms, projected on orthogonalised (Löwdin) atomic orbitals, in second variation, and positive where parallel to the atom's spin.", "The dipolar part is summed over the spin density of the run without spin–orbit coupling. It leaves out each atom's field on itself, taking an atom to be all the points that lie nearest to it.", "In its projected form, r²SCAN sees the spin density only along the direction that is being tested, so a tilt of the spins away from that direction has no exchange field.", "The finest k-mesh has 4,536 points. The directions' energies are summed on it by tetrahedra, which have no smearing but converge more slowly with the k-mesh. The density, the spin and orbital moments and the elements' shares have a Gaussian smearing of 0.1 eV. The PAW data and the cutoff, of 561 eV, are the defaults of the DFT code."]}, "run_times": {"this_property": ["r²SCAN single point (8 atoms, 567 k-points, spin-polarised): 60 s on 4 vCPUs (Intel Xeon).", "NumPy and SciPy, dipolar sum over the spin density: 6 s on 4 vCPUs (Intel Xeon).", "r²SCAN single point with force-theorem magnetic anisotropy, continued from the converged state (8 atoms, 567 k-points, 4,536-point k-mesh for the non-self-consistent bands, spin-polarised): 9.2 min on 4 vCPUs (Intel Xeon).", "Together these used 41 vCPU-minutes."]}}